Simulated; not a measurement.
{"step": "Al(acac)* → Al* + acac*", "abbreviations": {"acac": "acetylacetonate, C5H7O2"}, "face": "Co(0001)", "about": "Part of a network of reactions for the thermal atomic layer deposition of Co on itself. The slab was cut from the crystal at rev-vdW-DF2's lattice (a = 2.478, c = 4.003 Å), and is 6.0 Å thick, with its lowest 50% of atoms held. It's a magnet in rev-vdW-DF2, with up to 1.7 μB on an atom, and the learned potentials that proposed its structures take no spin. In rev-vdW-DF2's tests of this slab with Cl, CO and an adatom, a finer k-mesh than the energies' moved an energy of adsorption by up to 0.02 eV (1.2%), a wider cell (where the site was the same) by 0.01 eV (0.7%), and more held layers by 0.02 eV (0.9%), where the percentages are of those energies' mean size. r²SCAN+rVV10 makes the clean slab a stronger magnet than rev-vdW-DF2 does (1.80 μB an atom against 1.67), and can stand apart on it: counted from CH₄ and H₂, it puts a C atom 0.67 eV higher, against at most 0.13 on the pure metals without spin.", "method": "Plane-wave PAW DFT in our DFT code. rev-vdW-DF2 made the structures and vibrations, from starts that learned potentials proposed, and r²SCAN+rVV10, optB88-vdW and RPBE are single points on those structures. optB88-vdW is close kin to rev-vdW-DF2, so their agreement shows little, and RPBE has no dispersion, so it binds large fragments too weakly. A star marks what is adsorbed. Each fragment is alone in its cell on a clean face, where a film that grows is crowded and rough. Energies are electronic, with no zero-point energy unless they say so. The slab is Co64, with its lowest 32 atoms held, in a cell of 0.85 nm² by 22.5 Å, with a dipole correction. Its k-mesh is 2×2 shifted for structures and 3×3 shifted for energies, which are extrapolated from a Gaussian smearing of 0.2 eV. Each energy had a search for lower electronic states. rev-vdW-DF2's also tested for a magnet, and the other methods have spin only where it found one. Wavenumbers are with the slab held still, so by the reduced mass the stretch of a bond to one of its atoms is too low, by up to about half where that atom is much the lighter. Reactants and products are each at their lowest found, and apart, from runs that aren't among those timed here. Atoms count as bonded within 1.22 times the sum of their covalent radii plus 0.1 Å, and hollows of different stacking aren't told apart.", "search": "The learned potential PET-MAD began 32 scans, and refined the lowest, which it also tried at 24 other places. Another learned potential climbed from 32 copies of the lowest tops. A second search began from a low pose of Al(acac)* that DFT had relaxed. DFT tried 4 of the lowest paths, and a lower one may exist. Moves between sites and conformers are taken to be faster than the step. One calculator jumped between all these structures, which is the likely cause of any warning on its trajectory's energy.", "known_errors": ["Against 15 barriers of small molecules on Ru, Rh, Ir and NiAl, derived from measurements (three are those of functionals that match molecular beams, one of them RPBE), the mean absolute error was 0.41 eV (46% of the mean size) in rev-vdW-DF2, 0.50 (55%) in r²SCAN+rVV10, 0.35 (39%) in optB88-vdW and 0.16 (18%) in RPBE. On average rev-vdW-DF2 put the 7 from the gas 0.56 eV (77%) too low, the 5 splittings on the surface 0.29 eV (31%) too low and the 3 recombinations 0.28 eV (22%) too high. In rev-vdW-DF2, 29 differences between them of over 0.2 eV (0.87 on average) were 58% off, and 86% had the right sign. So rev-vdW-DF2 missed our pass mark (0.2 eV and 25%, with differences under 50% off and 85% right in sign). RPBE met it. Trends between faces are barely tested. No measured case had a halogen, a precursor or a large ligand, or was on Mo or a silicide.", "In all 26 whole reactions that were checked against tabulated enthalpies (of metal halides, carbonyls and RuO₄), all four methods put the way from the gaseous precursor to the film too far uphill, by a mean 1.6 to 1.9 eV a molecule (47% to 57% of the mean size). Their spread doesn't show this error, and how it's shared among the steps is unknown.", "A random 162 steps were searched again on PET-MAD alone, about three times as hard and from another seed. In rev-vdW-DF2 its top was over 0.1 eV lower (about 14% of a typical barrier) in 24, and that much higher in 11. Only 10 of the lower ones were converged saddles that lead to the products, and those were at most 0.5 eV lower.", "As a test of the program alone, VASP made r²SCAN+rVV10 single points on the same structures for 1099 steps of smaller fragments without spin. Its barriers differed from our DFT code's by a mean 0.004 eV (0.6% of their mean size), and by at most 0.03."], "outcome": "The top is a saddle that was converged on DFT's forces, with a negative curvature along its mode. DFT relaxations from its two sides gave the structures before and after it. Those could stop at 0.05 eV/Å, so either may be a shelf and no true minimum. It's the highest point of a path of several stages, not all of which DFT followed.", "top_above_the_reactants_eV": {"rev-vdW-DF2": 1.44, "r²SCAN+rVV10": 1.58, "optB88-vdW": 1.61, "RPBE": 2.71, "range": "1.27 eV, 69% of their mean size (0.17 eV without RPBE)"}, "reaction_energy_eV": {"rev-vdW-DF2": 1.28, "r²SCAN+rVV10": 1.41, "optB88-vdW": 1.45, "RPBE": 2.49, "range": "1.21 eV, 73% of their mean size (0.17 eV without RPBE)", "signs": "agree"}, "rates": {"about": "By transition-state theory, at kT/h over the highest in free energy of the top and the two sides, with no tunnelling, diffusion or count of equivalent paths. Where two fragments meet, a constant is per site, and is to be multiplied by both coverages. The adsorbate's atoms vibrate harmonically on a rigid slab, with imaginary modes and those under 50 cm⁻¹ raised to that, which understates the entropy of what is loosely bound.", "°C": [200, 300, 400], "forward": {"rev-vdW-DF2_zero_point_change_to_the_top_eV": -0.09, "rev-vdW-DF2_prefactor_over_the_top_at_300_°C_per_s": "4.9e+10", "log10_rate_constant_per_s": {"rev-vdW-DF2": [-3.8, -1.2, 0.6], "r²SCAN+rVV10": [-5.2, -2.4, -0.5], "optB88-vdW": [-5.5, -2.7, -0.7], "RPBE": [-17.2, -12.4, -8.9], "range": [13.4, 11.2, 9.5], "range_without_RPBE": [1.7, 1.5, 1.3]}}, "backward": {"rev-vdW-DF2_zero_point_change_to_the_top_eV": -0.01, "rev-vdW-DF2_prefactor_over_the_top_at_300_°C_per_s": "2.6e+12", "log10_rate_constant_per_s": {"rev-vdW-DF2": [10.8, 11.1, 11.3], "r²SCAN+rVV10": [10.7, 11.0, 11.3], "optB88-vdW": [10.9, 11.2, 11.4], "RPBE": [10.3, 10.7, 10.9], "range": [0.6, 0.5, 0.5], "range_without_RPBE": [0.2, 0.2, 0.1]}}}, "in_rev-vdW-DF2": {"apart": {"Al(acac)*": "Al to 3 Co", "Al*": "Al to 3 Co", "acac*": "C to 1 Co (×2); O to 2 Co (×2); C to 2 Co"}, "along_the_path": {"before": {"eV_against_the_top_on_the_structures_mesh": -0.33, "parting_Al1–O15_Å": 1.81, "bonded": "Al to 3 Co; C to 1 Co (×2); O to 2 Co; C to 2 Co"}, "top": {"eV_against_the_top_on_the_structures_mesh": 0.0, "parting_Al1–O15_Å": 2.77, "bonded": "Al to 4 Co; C to 1 Co (×2); O to 2 Co (×2); C to 2 Co"}, "after": {"eV_against_the_top_on_the_structures_mesh": -0.01, "parting_Al1–O15_Å": 3.23, "bonded": "Al to 3 Co; C to 1 Co (×2); O to 2 Co (×2); C to 2 Co"}}, "at_the_top": {"bonds_to_the_slab_Å": {"Al1–Co(s)": [2.35, 2.36, 2.72, 2.95], "C6–Co(s)": [2.02], "O7–Co(s)": [1.97, 2.07], "C8–Co(s)": [2.24, 2.25], "C10–Co(s)": [2.01], "O15–Co(s)": [2.01, 2.12]}, "own_bonds_Å": {"C2–C6": 1.51, "C6–O7": 1.36, "C6–C8": 1.46, "C8–C10": 1.46, "C10–C11": 1.51, "C10–O15": 1.37}, "bader_charge_e": -0.35, "bader_charges_e": {"Al1": 0.86, "C2": 0.03, "C6": 0.47, "O7": -1.05, "C8": -0.17, "C10": 0.46, "C11": 0.03, "O15": -1.08}, "work_function_eV": {"clean": 5.21, "with_it": 4.13}, "d_band_centre_of_the_bonded_atoms_when_clean_eV": -1.39, "moment_of_the_cell_μB": {"clean": 106.89, "with_it": 105.07}, "largest_move_of_a_slab_atom_Å": 0.21, "wavenumbers_cm-1": "62i 103 121 128 144 156 198 212 224 240 253 255 287 342 362 387 451 477 549 616 799 818 892 933 972 990 997 1087 1171 1198 1213 1341 1345 1355 1402 1406 1419 1421 2901 2904 2961 2965 3012 3017 3025", "structure_Å": "Al1 0.00 0.00 1.92; C2 1.35 -6.32 2.97; H3 1.07 -5.91 3.96; H4 0.57 -7.03 2.65; H5 2.30 -6.86 3.07; C6 1.47 -5.19 1.98; O7 0.29 -4.59 1.67; C8 2.70 -4.40 1.96; H9 3.54 -4.90 2.45; C10 2.79 -2.94 1.99; C11 3.75 -2.29 2.95; H12 3.30 -2.26 3.96; H13 4.70 -2.85 3.01; H14 3.97 -1.26 2.64; O15 1.66 -2.20 1.73; Co(s) 0.81 1.04 -0.03; Co(s) 1.99 -1.14 0.07; Co(s) -1.68 0.97 0.01; Co(s) -0.56 -1.15 -0.07; Co(s) 2.10 -5.49 0.10; Co(s) -0.48 -5.44 0.07; Co(s) 0.67 -3.22 0.16; Co(s) 3.32 -3.34 0.09"}}, "run_times": ["a search for a fragment's poses with the learned potential PET-MAD (79 atoms): 589 s on 16 vCPUs (AMD EPYC).", "a search for a step's saddles with the learned potential PET-MAD, 2 runs (79 atoms): 1,669 to 2,325 s each on 16 vCPUs (AMD EPYC).", "rev-vdW-DF2 search for a saddle and its ends in our DFT code, with the learned potential PET-MAD choosing the steps, 3 runs (79 atoms): 856 to 1,303 s each on 16 vCPUs (AMD EPYC, Intel Xeon).", "rev-vdW-DF2 relaxation of a slab in our DFT code (64 atoms): 82 s on 16 vCPUs (Intel Xeon).", "rev-vdW-DF2 single point on a slab in our DFT code, with a search for lower electronic states, 3 runs (64 to 79 atoms): 138 to 347 s each on 16 vCPUs (Intel Xeon).", "r²SCAN+rVV10 single point on a slab in our DFT code, with a search for lower electronic states, 2 runs (64 to 79 atoms): 241 to 391 s each on 16 vCPUs (AMD EPYC).", "optB88-vdW single point on a slab in our DFT code, with a search for lower electronic states, 2 runs (64 to 79 atoms): 232 to 277 s each on 16 vCPUs (Intel Xeon).", "RPBE single point on a slab in our DFT code, with a search for lower electronic states, 2 runs (64 to 79 atoms): 124 to 361 s each on 16 vCPUs (AMD EPYC, Intel Xeon).", "searches for saddles and their ends with a learned potential, and not DFT (79 atoms): 17 s on one shared H100.", "rev-vdW-DF2 force constants of an adsorbate by finite differences in our DFT code, 3 runs (79 atoms): 554 to 2,101 s each on 16 vCPUs (AMD EPYC, Intel Xeon)."]}